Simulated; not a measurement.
{"formula": "Bi6MgO4(PO4)4", "space_group": "P-1", "property": "Bader charges", "method": {"name": "r²SCAN, with Bader's analysis of the density", "program": "our DFT code", "known_error": "In our tests on over 100 crystals, our DFT code's and VASP's mean charges of an element differed by 0.01 e in the median, and by about 0.3 e at most, in perchlorates, where our DFT code's match a calculation with all the electrons."}, "notes": ["Sites are numbered by element in the order of the structure's list, and are given only where an element's atoms differ by 0.05 e or more.", "A Bader charge is not an oxidation state: in a salt it's usually smaller, and in an alloy it also counts how the atoms share the space.", "Our own script averages the atoms' charges, and gives any maximum of the density on a bond between two like atoms of a non-metal or metalloid to those atoms.", "The values leave out spin–orbit coupling.", "The remaining notes are on the crystal's structure and ground state.", "With spin–orbit coupling a gap in r²SCAN is usually too narrow, so it needn't be nearer the real one than the gap without."], "values": {"mean_charges_e": {"Bi": 2.05, "Mg": 1.79, "P": 3.87, "O": -1.48}, "charges_of_unlike_sites_e": {"Bi1": 2.0, "Bi2": 2.02, "Bi3": 2.11, "O1": -1.53, "O2": -1.58, "O3": -1.58, "O4": -1.5, "O5": -1.52, "O6": -1.24, "O7": -1.52, "O8": -1.53, "O9": -1.23, "O10": -1.53}, "mean_basin_volumes_Å3": {"Bi": 18.5, "Mg": 5.5, "P": 2.8, "O": 14.2}}, "structure": {"cell": {"a": 6.863, "b": 7.425, "c": 9.189, "alpha": 106.62, "beta": 95.67, "gamma": 110.24}, "sites": [["Bi", "2i", 0.1823, 0.7138, 0.6843], ["Bi", "2i", 0.342, 0.1398, 0.5048], ["Bi", "2i", 0.4301, 0.7791, 0.0835], ["Mg", "1a", 0, 0, 0], ["P", "2i", 0.0628, 0.2697, 0.7697], ["P", "2i", 0.3494, 0.3938, 0.2395], ["O", "2i", 0.0647, 0.8085, 0.4002], ["O", "2i", 0.0667, 0.8209, 0.1235], ["O", "2i", 0.1302, 0.2263, 0.2248], ["O", "2i", 0.1439, 0.5061, 0.8328], ["O", "2i", 0.2509, 0.2001, 0.7575], ["O", "2i", 0.3105, 0.9281, 0.9096], ["O", "2i", 0.3476, 0.6055, 0.3178], ["O", "2i", 0.3863, 0.3666, 0.0747], ["O", "2i", 0.4492, 0.9734, 0.6342], ["O", "2i", 0.4727, 0.6289, 0.6585]], "relaxed_in": "r²SCAN", "starting_structure": "a calculated one from the Open Quantum Materials Database"}, "ground_state": {"method": "r²SCAN", "program": "our DFT code", "energy_above_hull_meV_per_atom": 4, "magnetic_order": "none"}, "notes_on_the_results": {"notes": ["The remaining notes are on the crystal's structure and ground state.", "Without spin–orbit coupling, a wide gap in r²SCAN of an oxide of Bi is typically within about 10% of the measured edge of absorption."]}, "run_times": {"this_property": ["Our DFT code, r²SCAN single point with Bader charges (31 atoms, 100 k-points): 28 s on 16 vCPUs (AMD EPYC)."]}}